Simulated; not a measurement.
{"formula": "Sr2MnUO6", "space_group": "P2_1/c", "property": "magnetic ordering temperature, exchange couplings and magnons", "method": {"name": "r²SCAN+U (U = 1.7 eV on Mn and 1 eV on uranium) fit to collinear orders' energies, with a classical Monte Carlo", "program": "The DFT code and UppASD 6.0.2", "known_error": "On oxides and fluorides with a U it was mostly too low, and came within a quarter of the measured ordering temperature for 7 of 9 in our first test but only 1 of 11 in a second, where it gave 0.1 to 2 times the measured one, and it was far too high for a ferromagnetic iodide."}, "notes": ["These values belong to the calculated collinear order, which may well not be the real one, and another order would have others.", "The couplings are from the energies of collinear orders, with the relaxed crystal held. 17 runs were made, in cells of up to 40 atoms. The k-meshes have 16 to 36 points.", "The Curie–Weiss temperature is much rougher than an ordering temperature, and can have the wrong sign where couplings compete.", "A coupling's neighbours are the number of such pairs that an atom of its first site has, on average.", "With the same couplings, quantum spins S would have mean-field and Curie–Weiss temperatures (S + 1)/S times as large as these classical ones.", "With a U the couplings and magnons may still be too strong. Classical spins order too low, which can hide that in the temperature.", "The values leave out spin–orbit coupling.", "The remaining notes are on the crystal's structure and ground state.", "In our tests on oxides of divalent Mn or Ni, the gap in r²SCAN with a U was mostly too narrow, by up to 1.8 eV.", "r²SCAN+U can choose the wrong magnetic order, or give one to a crystal that really has none."], "caution": "Some of these results are doubtful; see the notes after them.", "structure": {"cell": {"a": 5.836, "b": 5.918, "c": 10.095, "beta": 125.06}, "sites": [["Sr", "4e", 0.239, 0.0408, 0.7485], ["Mn", "2a", 0, 0, 0], ["U", "2d", 0.5, 0, 0.5], ["O", "4e", 0.1719, 0.2031, 0.4578], ["O", "4e", 0.2507, 0.7158, 0.4531], ["O", "4e", 0.3401, 0.0266, 0.2552]], "relaxed_in": "r²SCAN+U (U = 1.7 eV on Mn and 1 eV on uranium)", "starting_structure": "a calculated one from the Materials Project"}, "values": {"curie_temperature_K": 25, "mean_field_temperature_K": 37, "curie_weiss_temperature_K": 37, "model_keeps_the_order": true, "magnon_bandwidth_meV": 7.4, "mean_spins_with_what_they_induce_μB": {"Mn": 5.0}, "chief_couplings": [{"pair": "Mn–Mn", "distance_Å": 5.85, "neighbours": 4, "J_meV": 0.13}, {"pair": "Mn–Mn", "distance_Å": 5.85, "neighbours": 2, "J_meV": 0.06}, {"pair": "Mn–Mn", "distance_Å": 5.87, "neighbours": 4, "J_meV": 0.05}, {"pair": "Mn–Mn", "distance_Å": 5.92, "neighbours": 2, "J_meV": 0.06}, {"pair": "Mn–Mn", "distance_Å": 8.26, "neighbours": 2, "J_meV": 1.42}, {"pair": "Mn–Mn", "distance_Å": 8.31, "neighbours": 2, "J_meV": 2.86}]}, "ground_state": {"method": "r²SCAN+U", "program": "dft", "energy_above_hull_meV_per_atom": 14, "magnetic_order": "ferromagnetic", "kind_of_order_is_decided_in_this_method": false}, "notes_on_the_results": {"notes": ["They are fitted to E = −Σ J e·e over pairs of unit vectors, so a positive J favours parallel spins. There are 6 couplings, out to 8.3 Å, which take in those of longer bonds. The fit has no separate term for one bond within that reach, at 8.31 Å, so its coupling is either missing or taken in by others. The fit misses the energies by 0.02 meV per spin, where those energies span 9.2 meV per spin.", "All of one atom's couplings add up to: Mn +9.49 meV.", "In the model this order is stable against every small turn, so no spiral, canting or other order lies lower.", "The order's stiffness depends on distant couplings, which stand in for all longer ones, so the Monte Carlo's figure is rough.", "The magnons are from linear spin-wave theory without anisotropy, and the stiffness D of ħω = Dq² is 41 meV Å². That is an exchange stiffness A of 0.58 pJ/m. But the long waves depend too much on distant couplings for that to be given as a value.", "The remaining notes are on the crystal's structure and ground state.", "The magnetic order is undecided, since the lowest states are too close to rank with confidence."]}, "run_times": {"this_property": ["r²SCAN+U single point, 16 runs (spin-polarised): from 19 s (20 atoms, 36 k-points) to 52 s (40 atoms, 18 k-points) on 16 vCPUs (AMD EPYC), summing to 10 min.", "r²SCAN+U single point (20 atoms, 36 k-points, spin-polarised): 32 s on 4 vCPUs (AMD EPYC).", "UppASD, classical Heisenberg Monte Carlo temperature scan with the model's ground state and spin waves (2 spins and 16 couplings per cell, supercells of some thousands of spins): 20 s on 16 vCPUs (AMD EPYC).", "Together these used 2.8 vCPU-hours."]}}